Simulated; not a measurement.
{"formula": "Ca5Sn2As6", "space_group": "Pbam", "property": "point defect", "of": {"defect": "Sn on Ca's site", "site": ["Ca", "4g", 0.1234, 0.2396, 0]}, "method": {"name": "r²SCAN+rVV10 supercell at one k-point, searched from several starting structures in PBEsol, corrected for its size, and set against HSE06's band edges", "program": "VASP 6.6.1, with our DFT code for the band edges and the permittivity, and pydefect 0.10.1 for the correction"}, "notes": ["Charges from +2 to 0 were calculated, in a supercell of 78 atoms whose images lie 11.8 Å apart. There, at one mean-value k-point, away from Γ, VASP relaxed 13 defect structures with PBEsol, and then, with r²SCAN+rVV10, the best at each charge that the defect held. A relaxation stops, often at its first step in the second functional, once it is predicted to gain under 4 meV more in the first or 8 meV in the second, and that gain is counted. One that runs out of steps may have up to 50 meV left. The size correction (after Kumagai and Oba) uses a static permittivity of 18 to 21 by axis. Of three sites it is on the one that is lowest at a charge of +2, by 0.36 and 0.39 eV in PBEsol. Its other charges were started only there, and on another site its levels may differ."], "caution": "Some of these results are doubtful; see the notes after them.", "values": {"host_band_gap_eV": 0.8, "stable_charges": [0], "further_charges_may_be_stable": true, "transition_levels": [], "formation_energy_with_fermi_level_at_valence_band_top_eV": {"+2": 0.87, "+1": 0.7, "0": 0.68}, "formation_energy_with_fermi_level_in_mid_gap_eV": 0.68, "growth_for_these_energies": {"favours_the_defect": "most", "chemical_potentials_from_elements_at_0_K_eV": {"Sn": -0.23, "Ca": -2.58}, "in_equilibrium_with": ["solid CaSn₂As₂ (structure by analogy)", "solid CaAs₃ from the Materials Project"]}, "opposite_growth": {"chemical_potentials_from_elements_at_0_K_eV": {"Sn": -0.08, "Ca": -1.96}, "in_equilibrium_with": ["solid CaAs from the Materials Project", "solid Ca₅As₄ (structure by analogy)"], "adds_to_formation_energy_eV": 0.48}}, "structure": {"cell": {"a": 11.806, "b": 13.577, "c": 4.124}, "sites": [["Ca", "2a", 0, 0, 0], ["Ca", "4g", 0.1234, 0.2396, 0], ["Ca", "4g", 0.128, 0.5656, 0], ["Sn", "4h", 0.2141, 0.8927, 0.5], ["As", "4g", 0.1259, 0.7982, 0], ["As", "4h", 0.0674, 0.3877, 0.5], ["As", "4h", 0.1693, 0.0808, 0.5]], "relaxed_in": "r²SCAN+rVV10", "starting_structure": "a calculated one from the Materials Project"}, "ground_state": {"method": "r²SCAN+rVV10", "program": "our DFT code", "energy_above_hull_meV_per_atom": 0, "magnetic_order": "none"}, "notes_on_the_results": {"notes": ["Aligned by the mean electrostatic potential, HSE06's valence-band top lies 0.14 eV below r²SCAN+rVV10's, and its conduction-band bottom 0.13 eV above r²SCAN+rVV10's, whose gap is 0.53 eV with the supercell's settings. These values leave out spin–orbit coupling, which hardly changes the ground state's gap. Unless it is said below, a deep level stays put while those edges move, so its depth changes by that edge's shift.", "The defect is neutral at every Fermi level, with no level in the gap. No positive state was found to be stable in the gap (though the crossing (+1/0) lies only 0.02 eV inside the valence band).", "At a charge of 0, it has 6 As at 2.84 to 3.22 Å, 1 Ca at 3.43 Å and 2 Sn at 3.59 Å, where Ca had 6 As at 2.96 to 3.06 Å, 2 Sn at 3.50 Å and 1 Ca at 3.56 Å.", "No run was made at a negative charge, since the search stops where PBEsol shows no level of the defect's own for more electrons, so such a state isn't ruled out. Not every starting structure settled in the search for a distortion that traps an electron at a charge of +2, so a lower state at a charge of +1 may have been missed.", "The charge +1 would be stable if its energy weren't taken to move with the valence-band top from r²SCAN to HSE06. In our runs HSE06 gave about two thirds of such defects a positive charge, so any level near that band may be wrong, and +1 may be stable.", "At a charge of +2 and +1, where it isn't stable, the last carriers may be the band's own, which only so small a cell holds near the defect. Only the nearest neighbours are listed, so longer bonds may be left out.", "The remaining notes are on the crystal's structure and ground state.", "At its size, the gap in r²SCAN+rVV10 is typically 20 to 40% too narrow, by our tests, and can be under half the real one."], "on_the_method": {"known_error": "This sort of defect wasn't checked systematically, but donors' levels deeper than 0.1 eV were 0.4 eV from measured ones on average, and anion vacancies' 0.6 eV; formation energies were 0.5 eV off for Schottky and Frenkel pairs, nearly all in halides, and a like calculation of neutral oxygen vacancies was 0.8 eV off."}}, "run_times": {"this_property": ["Our DFT code, r²SCAN single point (26 atoms, 20 k-points): 49 s on 4 vCPUs (AMD EPYC).", "Our DFT code, r²SCAN single point (26 atoms, 72 k-points): 22 s on 16 vCPUs (AMD EPYC).", "Our DFT code, r²SCAN single point with band energies, 2 runs (26 atoms, 40 k-points): 20 s (bands at 21 k-points) and 45 s (bands at 75 k-points) on 16 vCPUs (AMD EPYC).", "Our DFT code, HSE06 single point with band energies (26 atoms, 24 k-points, bands at 7 k-points): 7.2 min on 32 vCPUs (AMD EPYC).", "Our DFT code, r²SCAN single point with band energies (26 atoms, 32 k-points, bands at 4 k-points): 47 s on 4 vCPUs (AMD EPYC).", "Our DFT code, r²SCAN DFPT Γ-point phonons, permittivity and Born charges with their ground state (26 atoms, 72 k-points, further k-points of its own for the field's response): 9.7 min on 16 vCPUs (AMD EPYC).", "pydefect, finite-size charge corrections, 10 runs: 2 to 3 s each on 4 vCPUs (AMD EPYC), summing to 25 s.", "Its runs, timed or not, include those on the perfect crystal, and any on an element, but not those behind its hull of competing phases."]}}